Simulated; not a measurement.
{"material": "amorphous SiO₂/largely crystalline HfO₂ with an oxide layer of Zr, at 10.9×10¹⁴ cations/cm²", "family": "thinner and thicker dipole layers between amorphous silica and largely crystalline hafnia", "design": {"dopant": "Zr", "codopant": null, "share": 50, "cations": 12}, "added_cations_1e14_per_cm2": {"Zr": 10.88}, "method": "Learned potentials made this structure. NEP89 quenched the two films, and PET-MAD relaxed them, and then, with every mass set to 25 u, melted the middle of the stack at 5000 K, held it at 3200 K for 4.5 ps, cooled it to 1400 K in 9 ps and then to 100 K, and relaxed it. r²SCAN at 500 eV (PAW, Γ point, dipole correction) then relaxed it for up to 12 steps, towards 0.12 eV/Å. Atoms tagged 0 stayed where the potentials put them, and those tagged 2 moved as one body. The undoped stacks' and crystalline oxides' values were calculated beforehand in the DFT code, with the same PAW files. A threshold shift is the vacuum step of a blank, which is the same stack with a layer of HfO₂, less this stack's. The blank's layer has as many cations as this one. What HSE06 adds to the blank is taken from a blank with eight. No cell was tested for whether bonds still join the silica to the hafnia.", "check_against_measurements": "At this dose the method failed its check. With La, Al and Y, mean shifts from the blank were 0.37 V off, where predicting no shift gives 0.29, though the three came out in the measured order. From the stack with no layer, which wasn't the check's zero, they were 0.20 V off. The measured values were interpolated or scaled from other doses, and the other elements and quantities are unchecked at this one. No measured shift was compared for Zr.", "limits": "There is no silicon channel, gate metal or fixed charge, and the layer was put at the interface by hand. The potentials have no explicit long-range electrostatics. PET-MAD's energies favour large dipoles more than r²SCAN's do, so it probably exaggerates differences between layers. The slab's free faces can set its gap. The melt's height is fixed by an assumed volume for each oxide, which the added thickness mostly repeats.", "note": "This is one small glass. Its step scatters from glass to glass by 0.6 to 1.2 V, depending on the layer, so only the mean of many is a prediction. A state's shares are as the DFT code divides it among the atoms, and another division would give other shares.", "zero_of_the_shifts": "The blank only adds HfO₂ to HfO₂, which should shift nothing, yet its vacuum step lies 0.41 ± 0.05 V from that of the stack with no layer, for an unknown cause. So the zero of these shifts is unsure by about that much, and those from the blank were mostly more negative than the measured ones. This layer's mean shift is negative from the blank and positive from the stack with no layer, so the calculation doesn't show which way it moves a threshold.", "threshold_shift_of_all_cells_V": {"mean": -0.118, "standard_error": 0.066, "cells": 128, "mean_from_the_stack_with_no_layer": 0.292}, "r2SCAN": {"vacuum_step_hafnia_less_silica_eV": -1.568, "slab_gap_eV": 3.925, "highest_filled_state_shares": {"O": 0.94, "Si": 0.0, "Hf": 0.0, "Zr": 0.06}, "lowest_empty_state_shares": {"O": 0.41, "Si": 0.0, "Hf": 0.58, "Zr": 0.01}, "threshold_shift_V": -0.316, "largest_force_left_eV_per_angstrom": 2.106, "dopants": {"Zr": {"effective_coordination_number": 5.2, "oxygen_bond_angstrom": 2.075, "share_of_its_oxygens_on_Si": 0.33, "share_of_its_oxygens_on_Hf": 0.51}}, "Si_O_Si_bridges": 41, "oxygens_on_one_Si": 14, "O_O_bonds": 0}, "structure_from_the_learned_potentials": {"cell_angstrom": [10.5, 10.5, 31.0], "elements": "O O O Si O O O Si Si Si O O O O Si O O O O O O O O O O Si Si O O O Si Si O Si O O Si O O O Si Si Si O Si O O Si O O O O O O O O Si O Si O O Si Si O Si O Si Si O Si O O O Hf O O Hf O O Hf O O O Hf O O Hf Hf Hf O O Hf Hf O O O Hf Hf O O O O O O O Hf O Hf Hf Hf O O O O O O O Hf O O Hf O O Hf O Hf O O O Hf Hf O Hf O O O O O O O O Hf Hf O Zr O Zr O Zr O O O O O O O Zr O Zr Zr Zr O O Zr O O Zr O O O O O O O Zr Zr O O Zr O", "tags": "100111011010110110000010100110101110001000001010011100100010110000110111221221111112122221112211212222122111121212221111221121111111212112222121111111111111111111111111111111111111", "positions_angstrom": [[7.728, 0.444, 12.554], [8.244, 7.063, 5.445], [1.873, 1.411, 7.264], [1.447, 5.958, 11.889], [2.617, 2.258, 12.795], [2.206, 6.219, 10.47], [1.326, 9.439, 7.533], [6.408, 5.109, 10.876], [10.093, 2.688, 9.93], [7.905, 9.722, 8.74], [8.305, 2.851, 13.436], [9.821, 8.393, 6.723], [8.764, 8.641, 12.029], [3.352, 3.766, 10.804], [4.308, 3.884, 6.653], [4.325, 0.305, 11.566], [5.786, 3.697, 10.329], [9.495, 9.501, 9.07], [7.973, 9.884, 5.529], [5.726, 4.216, 5.93], [7.394, 2.097, 5.797], [3.8, 10.243, 7.758], [10.205, 8.862, 14.591], [7.485, 3.846, 7.846], [7.412, 5.72, 9.752], [7.238, 3.66, 6.234], [0.405, 1.994, 7.013], [1.13, 2.478, 10.428], [7.11, 4.849, 12.335], [1.698, 5.361, 8.0], [5.146, 7.487, 12.189], [2.68, 9.256, 8.381], [1.166, 4.369, 12.101], [3.178, 9.651, 11.415], [9.26, 1.906, 11.102], [7.784, 0.582, 7.859], [1.443, 4.853, 6.469], [3.001, 4.612, 5.959], [5.657, 2.841, 13.404], [8.394, 4.509, 5.455], [8.338, 4.94, 8.704], [3.43, 1.327, 7.654], [1.965, 6.646, 8.939], [0.536, 7.417, 8.996], [7.482, 9.542, 11.736], [4.382, 4.26, 8.257], [9.416, 4.154, 9.696], [0.031, 8.687, 8.126], [7.431, 8.528, 7.702], [2.466, 9.672, 9.957], [3.811, 8.201, 11.667], [6.234, 8.693, 12.314], [0.649, 3.451, 6.376], [0.347, 5.81, 5.666], [7.158, 9.805, 10.153], [4.195, 2.248, 6.566], [9.213, 5.822, 5.981], [9.158, 5.789, 7.608], [6.983, 3.75, 13.548], [9.852, 1.128, 6.133], [10.497, 6.63, 12.016], [2.06, 3.154, 11.563], [8.248, 0.815, 6.306], [3.086, 7.684, 8.32], [8.273, 8.459, 6.286], [10.147, 2.132, 8.409], [5.234, 9.922, 16.027], [4.345, 3.369, 9.61], [3.798, 1.894, 9.126], [8.943, 1.558, 12.677], [2.148, 9.867, 12.677], [5.383, 6.328, 11.08], [9.042, 1.087, 23.279], [5.118, 9.924, 23.98], [7.101, 0.658, 19.28], [3.844, 2.781, 25.178], [5.318, 6.244, 23.668], [7.398, 2.688, 20.799], [9.399, 8.02, 22.839], [3.301, 4.536, 21.155], [1.742, 5.549, 17.18], [1.942, 1.019, 19.597], [2.256, 9.568, 21.229], [2.738, 7.806, 24.924], [2.151, 6.215, 21.815], [0.95, 4.457, 23.485], [5.212, 2.711, 23.637], [7.672, 1.044, 24.816], [0.28, 6.453, 23.467], [1.729, 9.749, 18.006], [2.188, 2.76, 21.306], [8.607, 0.992, 20.816], [2.498, 4.46, 24.787], [3.299, 9.761, 25.373], [8.828, 3.888, 23.058], [7.075, 7.02, 22.624], [10.379, 2.655, 23.744], [3.305, 0.98, 21.207], [5.917, 8.192, 24.469], [6.766, 6.032, 25.165], [3.704, 4.364, 23.142], [6.232, 4.43, 23.26], [7.455, 5.623, 20.275], [8.632, 9.565, 24.778], [1.043, 8.402, 24.015], [0.469, 6.092, 18.744], [4.852, 9.678, 21.83], [8.366, 7.452, 21.03], [8.743, 4.264, 21.046], [7.893, 7.666, 24.339], [9.946, 7.829, 19.758], [9.04, 2.714, 25.297], [4.729, 2.628, 21.418], [1.367, 2.79, 25.35], [1.468, 6.215, 25.228], [1.022, 0.798, 23.809], [2.034, 4.537, 19.435], [0.83, 9.353, 19.746], [4.006, 9.939, 17.133], [4.745, 6.219, 21.286], [10.129, 9.894, 23.216], [3.771, 7.834, 23.266], [7.734, 9.63, 21.316], [3.458, 4.559, 17.662], [6.055, 0.101, 25.555], [5.707, 6.399, 19.334], [10.259, 10.249, 21.271], [4.75, 4.405, 19.451], [10.064, 2.544, 21.346], [3.314, 7.808, 21.232], [0.781, 2.741, 19.669], [6.503, 5.713, 17.411], [7.804, 4.358, 24.663], [4.546, 0.048, 14.668], [6.335, 0.983, 23.251], [1.238, 2.468, 17.516], [6.466, 0.348, 16.502], [6.565, 2.796, 25.146], [9.196, 6.09, 24.675], [3.721, 0.985, 23.302], [3.923, 6.072, 25.186], [2.696, 1.044, 17.647], [2.597, 1.18, 24.948], [9.757, 5.92, 21.646], [2.852, 8.08, 17.543], [5.169, 6.76, 13.624], [5.981, 9.628, 20.168], [5.519, 8.317, 16.008], [1.574, 9.527, 14.517], [9.263, 5.927, 17.456], [10.199, 1.252, 13.685], [2.336, 6.386, 13.168], [2.484, 8.014, 15.51], [10.498, 6.405, 14.933], [1.983, 7.563, 19.51], [1.799, 0.7, 15.65], [0.406, 2.249, 15.421], [4.518, 8.259, 19.59], [9.332, 7.356, 13.419], [7.978, 4.401, 16.936], [8.169, 0.921, 17.463], [9.648, 1.229, 19.092], [3.988, 5.226, 15.77], [1.9, 5.763, 15.014], [1.308, 3.839, 14.945], [7.918, 7.145, 14.987], [5.796, 6.428, 15.444], [9.928, 4.303, 19.341], [0.633, 7.691, 17.396], [7.025, 4.517, 15.02], [8.957, 9.653, 17.085], [7.015, 7.962, 19.5], [4.082, 6.46, 18.044], [7.113, 3.003, 18.033], [5.716, 2.5, 19.506], [9.419, 7.787, 16.404], [4.58, 0.738, 19.654], [4.067, 2.566, 17.771], [4.349, 1.385, 13.194], [9.09, 2.514, 16.36]]}, "structure_after_r2SCAN": {"cell_angstrom": [10.5, 10.5, 31.0], "elements": "O O O Si O O O Si Si Si O O O O Si O O O O O O O O O O Si Si O O O Si Si O Si O O Si O O O Si Si Si O Si O O Si O O O O O O O O Si O Si O O Si Si O Si O Si Si O Si O O O Hf O O Hf O O Hf O O O Hf O O Hf Hf Hf O O Hf Hf O O O Hf Hf O O O O O O O Hf O Hf Hf Hf O O O O O O O Hf O O Hf O O Hf O Hf O O O Hf Hf O Hf O O O O O O O O Hf Hf O Zr O Zr O Zr O O O O O O O Zr O Zr Zr Zr O O Zr O O Zr O O O O O O O Zr Zr O O Zr O", "tags": "100111011010110110000010100110101110001000001010011100100010110000110111221221111112122221112211212222122111121212221111221121111111212112222121111111111111111111111111111111111111", "positions_angstrom": [[7.516, 0.326, 12.46], [8.244, 7.063, 5.445], [1.873, 1.411, 7.264], [1.131, 6.187, 11.745], [2.54, 2.351, 12.81], [2.129, 6.227, 10.473], [1.326, 9.439, 7.533], [6.372, 5.101, 10.78], [10.001, 2.682, 9.924], [7.905, 9.722, 8.74], [8.228, 2.754, 13.252], [9.821, 8.393, 6.723], [8.781, 8.649, 11.831], [3.36, 3.788, 10.792], [4.308, 3.884, 6.653], [4.278, 0.341, 11.416], [5.809, 3.652, 10.291], [9.495, 9.501, 9.07], [7.973, 9.884, 5.529], [5.726, 4.216, 5.93], [7.394, 2.097, 5.797], [3.8, 10.243, 7.758], [9.778, 8.69, 14.306], [7.485, 3.846, 7.846], [7.368, 5.761, 9.685], [7.238, 3.66, 6.234], [0.405, 1.994, 7.013], [0.966, 2.836, 10.622], [7.127, 4.904, 12.242], [1.698, 5.361, 8.0], [4.962, 7.39, 12.033], [2.68, 9.256, 8.381], [1.508, 4.731, 12.442], [3.095, 9.715, 11.331], [9.138, 1.739, 10.953], [7.784, 0.582, 7.859], [1.443, 4.853, 6.469], [3.001, 4.612, 5.959], [5.592, 2.833, 13.177], [8.394, 4.509, 5.455], [8.338, 4.94, 8.704], [3.43, 1.327, 7.654], [1.965, 6.646, 8.939], [0.536, 7.417, 8.996], [7.403, 9.41, 11.634], [4.382, 4.26, 8.257], [9.3, 4.124, 9.727], [0.031, 8.687, 8.126], [7.431, 8.528, 7.702], [2.361, 9.743, 9.887], [3.756, 8.265, 11.474], [6.268, 8.376, 12.19], [0.649, 3.451, 6.376], [0.347, 5.81, 5.666], [7.037, 9.75, 10.084], [4.195, 2.248, 6.566], [9.213, 5.822, 5.981], [9.158, 5.789, 7.608], [6.927, 3.704, 13.384], [9.852, 1.128, 6.133], [10.051, 6.232, 11.609], [2.064, 3.385, 11.68], [8.248, 0.815, 6.306], [3.086, 7.684, 8.32], [8.273, 8.459, 6.286], [10.147, 2.132, 8.409], [4.764, 9.815, 15.729], [4.349, 3.357, 9.604], [3.798, 1.894, 9.126], [8.766, 1.39, 12.513], [2.027, 10.03, 12.494], [5.226, 6.211, 10.942], [8.294, 0.981, 22.812], [4.371, 9.818, 23.513], [6.361, 0.572, 18.889], [3.097, 2.675, 24.71], [4.57, 6.138, 23.2], [6.695, 2.598, 20.396], [8.642, 7.905, 22.374], [2.43, 4.611, 20.748], [1.099, 5.722, 16.792], [1.145, 0.95, 19.22], [1.476, 9.513, 20.816], [1.99, 7.701, 24.457], [1.368, 6.206, 21.502], [0.202, 4.351, 23.017], [4.464, 2.605, 23.17], [6.924, 0.938, 24.348], [-0.468, 6.347, 23.0], [1.342, 9.641, 17.771], [1.526, 2.739, 20.841], [7.851, 0.896, 20.424], [1.75, 4.354, 24.32], [2.551, 9.656, 24.905], [8.086, 3.805, 22.597], [6.326, 6.892, 22.161], [9.632, 2.549, 23.277], [2.54, 0.908, 20.769], [5.169, 8.086, 24.002], [6.019, 5.926, 24.698], [2.956, 4.258, 22.675], [5.484, 4.324, 22.793], [6.725, 5.504, 19.819], [7.884, 9.459, 24.311], [0.296, 8.296, 23.547], [-0.268, 6.104, 18.395], [4.085, 9.539, 21.326], [7.609, 7.353, 20.577], [8.001, 4.152, 20.591], [7.145, 7.56, 23.872], [9.191, 7.786, 19.373], [8.293, 2.608, 24.83], [4.088, 2.349, 20.994], [0.619, 2.684, 24.882], [0.72, 6.11, 24.761], [0.274, 0.692, 23.342], [1.124, 4.568, 19.094], [0.087, 9.296, 19.258], [3.536, 9.82, 16.785], [3.947, 6.152, 20.823], [9.381, 9.788, 22.749], [3.024, 7.728, 22.799], [6.951, 9.531, 20.876], [2.681, 4.385, 17.184], [5.308, -0.005, 25.088], [4.968, 6.249, 18.9], [9.498, 10.144, 20.825], [3.906, 4.28, 19.078], [9.368, 2.482, 20.93], [2.582, 7.821, 20.79], [0.084, 2.68, 19.257], [5.929, 5.571, 17.066], [7.056, 4.252, 24.196], [4.166, -0.161, 14.307], [5.587, 0.877, 22.784], [0.854, 2.531, 17.232], [5.906, 0.376, 16.122], [5.818, 2.691, 24.678], [8.449, 5.984, 24.208], [2.974, 0.879, 22.834], [3.175, 5.966, 24.719], [2.249, 0.893, 17.356], [1.849, 1.074, 24.481], [9.053, 5.814, 21.106], [2.223, 7.886, 17.26], [4.666, 6.652, 13.424], [5.238, 9.522, 19.668], [5.229, 8.26, 15.794], [1.1, 9.481, 14.164], [8.642, 6.054, 17.092], [10.007, 0.977, 13.496], [1.548, 7.078, 12.964], [1.928, 7.956, 15.278], [9.909, 6.194, 14.538], [1.256, 7.435, 19.205], [1.33, 0.589, 15.449], [-0.05, 2.176, 15.27], [3.749, 8.146, 19.079], [8.911, 7.061, 13.043], [7.574, 4.295, 16.841], [7.532, 0.946, 17.124], [8.958, 1.126, 18.72], [3.192, 4.933, 15.349], [1.43, 5.745, 14.612], [0.685, 3.811, 14.801], [7.409, 7.125, 14.625], [5.587, 6.416, 15.18], [9.061, 4.126, 18.743], [-0.035, 7.855, 17.205], [6.868, 4.464, 14.826], [8.383, 9.699, 16.709], [6.245, 7.848, 19.076], [3.484, 6.251, 17.528], [6.478, 2.89, 17.703], [4.954, 2.434, 19.077], [8.884, 7.899, 16.022], [3.737, 0.645, 19.14], [3.569, 2.476, 17.306], [4.246, 1.384, 13.066], [8.604, 2.492, 16.147]]}, "run_times": ["melt and quench of 2 cells with the learned potential PET-MAD, 64 runs (180 atoms): 3,702 to 5,894 s each on 4 vCPUs (AMD EPYC, Intel Xeon).", "r²SCAN relaxation, 128 runs (180 atoms): 91 to 1,520 s each on 16 vCPUs (AMD EPYC, Intel Xeon).", "HSE06 single point, 4 runs (180 atoms): 464 to 622 s each on 16 vCPUs (AMD EPYC)."]}